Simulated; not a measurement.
{"series": "A molecule breaks one of a surface atom's bonds (the etchant: HF; the surface: α-cristobalite SiO₂(101) with 4.9 single silanols per nm²; the site: 1; the bond: to *O (a back bond); the atom's end groups: F₃; the atom's bonds to the solid: 1; the earlier steps: 2 × HF)", "what_changes": "the proton's relay", "about": "These values are gathered from the members' own records, and the series may have further members that aren't given here. A pair of members is compared in the methods that have both. The methods disagree on it if two put it in opposite orders, each by more than any stated margin, and it's otherwise too close to tell if one is within that margin. Signs are counted likewise. A percentage is null where the mean size is within the margin. Agreement between methods doesn't show that they're right.", "quantities": [{"quantity": "the barrier from the lowest earlier minimum on the surface to the saddle, in eV", "methods_and_checks": [{"for": ["MeOH"], "about": "Plane-wave PAW DFT on slabs in VASP 6.6.1, with no zero-point terms. A learned potential proposed the structures, r²SCAN+rVV10 converged them, and any other method is a single point on those. Where 17 saddles from the same search were set against experiments, mostly for small molecules on silicon and metals, r²SCAN+rVV10's energy from the gas was off by 0.38 eV on average (70% of their mean size), and too low in 16. Against seven measured activation energies of eliminations from silanes, halodisilanes and germanes in the gas, r²SCAN+rVV10 with zero-point terms was off by 0.18 eV on average (8%), and missed our mark on the changes between like reactions (0.28 eV off, or about 100% of their mean size). On those molecules ωB97M-V (7%) and CCSD(T) (5%) met our marks. The highest step of one atom's removal didn't predict the measured activation energies of eight whole etches of Si and SiO₂, and missed our mark. Three of those, all by halogens or their atoms, had a stage for which no path to a stable product was found, and the other five were off by 0.8 eV on average (about 80%). These checks, and any counts of repeated searches, are from calculations in our DFT code, another code. The quickest 26 of 28 steps that were searched afresh in both codes had the same sort of outcome, though in one a search found only a part of the path. Their r²SCAN+rVV10 barriers and other energies differed by a mean 0.018 eV (under 2%), and by at most 0.05 eV but for two reaction energies (0.13 and 0.28 eV), whose searches probably found different products. The other 2 weren't compared. RPBE has no dispersion term, so can put a state that dispersion binds, as it does a large adsorbed molecule, far too high. The methods' agreement is therefore also counted without it. A value “on a cluster” is a hybrid's on the slab, corrected to the named method on a cluster that is cut from it, and so isn't independent of that hybrid's."}, {"for": ["iPrOH"], "about": "Plane-wave PAW DFT on slabs in VASP 6.6.1, with no zero-point terms. A learned potential proposed the structures, r²SCAN+rVV10 converged them, and any other method is a single point on those. Where 17 saddles from the same search were set against experiments, mostly for small molecules on silicon and metals, r²SCAN+rVV10's energy from the gas was off by 0.38 eV on average (70% of their mean size), and too low in 16. Against seven measured activation energies of eliminations from silanes, halodisilanes and germanes in the gas, r²SCAN+rVV10 with zero-point terms was off by 0.18 eV on average (8%), and missed our mark on the changes between like reactions (0.28 eV off, or about 100% of their mean size). On those molecules ωB97M-V (7%) and CCSD(T) (5%) met our marks. The highest step of one atom's removal didn't predict the measured activation energies of eight whole etches of Si and SiO₂, and missed our mark. Three of those, all by halogens or their atoms, had a stage for which no path to a stable product was found, and the other five were off by 0.8 eV on average (about 80%). These checks, and any counts of repeated searches, are from calculations in our DFT code, another code. The quickest 26 of 28 steps that were searched afresh in both codes had the same sort of outcome, though in one a search found only a part of the path. Their r²SCAN+rVV10 barriers and other energies differed by a mean 0.018 eV (under 2%), and by at most 0.05 eV but for two reaction energies (0.13 and 0.28 eV), whose searches probably found different products. The other 2 weren't compared. RPBE has no dispersion term, so can put a state that dispersion binds, as it does a large adsorbed molecule, far too high. The methods' agreement is therefore also counted without it."}], "members": [{"member": "MeOH", "note": "Its own record lists a doubt. Its saddle is very loose, or another motion's.", "r²SCAN+rVV10": 0.57, "CCSD(T) on a cluster": 0.68, "HSE06-D3(BJ)": 0.64, "rev-vdW-DF2": 0.62, "RPBE": 1.11, "ωB97M-V on a cluster": 0.55}, {"member": "iPrOH", "note": "Its own record lists a doubt. Its saddle is very loose, or another motion's.", "r²SCAN+rVV10": 0.76, "HSE06-D3(BJ)": 0.92, "rev-vdW-DF2": 0.91, "RPBE": 1.56}], "agreement": {"margin": 0.03, "all methods but CCSD(T) on a cluster and RPBE and ωB97M-V on a cluster": {"on_each_member's_sign": {"agree": 2, "disagree": 0}, "on_each_pair's_order": {"agree": 1, "disagree": 0}}, "all methods": {"on_each_member's_sign": {"agree": 2, "disagree": 0}, "on_each_pair's_order": {"agree": 1, "disagree": 0}}, "HSE06-D3(BJ) against r²SCAN+rVV10": {"on_each_member's_sign": {"agree": 2, "disagree": 0}, "on_each_pair's_order": {"agree": 1, "disagree": 0}, "mean_difference": 0.115, "mean_absolute_difference_as_percent_of_the_mean_size": 17.3, "mean_absolute_difference_in_changes_between_members_as_percent_of_their_mean_size": 47.4}, "rev-vdW-DF2 against r²SCAN+rVV10": {"on_each_member's_sign": {"agree": 2, "disagree": 0}, "on_each_pair's_order": {"agree": 1, "disagree": 0}, "mean_difference": 0.1, "mean_absolute_difference_as_percent_of_the_mean_size": 15.0, "mean_absolute_difference_in_changes_between_members_as_percent_of_their_mean_size": 52.6}, "RPBE against r²SCAN+rVV10": {"on_each_member's_sign": {"agree": 2, "disagree": 0}, "on_each_pair's_order": {"agree": 1, "disagree": 0}, "mean_difference": 0.67, "mean_absolute_difference_as_percent_of_the_mean_size": 100.8, "mean_absolute_difference_in_changes_between_members_as_percent_of_their_mean_size": 136.8}}}, {"quantity": "the largest rise on the whole way from the reactants to the products, any desorption included, in eV", "methods_and_checks": [{"for": ["MeOH"], "about": "Plane-wave PAW DFT on slabs in VASP 6.6.1, with no zero-point terms. A learned potential proposed the structures, r²SCAN+rVV10 converged them, and any other method is a single point on those. Where 17 saddles from the same search were set against experiments, mostly for small molecules on silicon and metals, r²SCAN+rVV10's energy from the gas was off by 0.38 eV on average (70% of their mean size), and too low in 16. Against seven measured activation energies of eliminations from silanes, halodisilanes and germanes in the gas, r²SCAN+rVV10 with zero-point terms was off by 0.18 eV on average (8%), and missed our mark on the changes between like reactions (0.28 eV off, or about 100% of their mean size). On those molecules ωB97M-V (7%) and CCSD(T) (5%) met our marks. The highest step of one atom's removal didn't predict the measured activation energies of eight whole etches of Si and SiO₂, and missed our mark. Three of those, all by halogens or their atoms, had a stage for which no path to a stable product was found, and the other five were off by 0.8 eV on average (about 80%). These checks, and any counts of repeated searches, are from calculations in our DFT code, another code. The quickest 26 of 28 steps that were searched afresh in both codes had the same sort of outcome, though in one a search found only a part of the path. Their r²SCAN+rVV10 barriers and other energies differed by a mean 0.018 eV (under 2%), and by at most 0.05 eV but for two reaction energies (0.13 and 0.28 eV), whose searches probably found different products. The other 2 weren't compared. RPBE has no dispersion term, so can put a state that dispersion binds, as it does a large adsorbed molecule, far too high. The methods' agreement is therefore also counted without it. A value “on a cluster” is a hybrid's on the slab, corrected to the named method on a cluster that is cut from it, and so isn't independent of that hybrid's."}, {"for": ["iPrOH"], "about": "Plane-wave PAW DFT on slabs in VASP 6.6.1, with no zero-point terms. A learned potential proposed the structures, r²SCAN+rVV10 converged them, and any other method is a single point on those. Where 17 saddles from the same search were set against experiments, mostly for small molecules on silicon and metals, r²SCAN+rVV10's energy from the gas was off by 0.38 eV on average (70% of their mean size), and too low in 16. Against seven measured activation energies of eliminations from silanes, halodisilanes and germanes in the gas, r²SCAN+rVV10 with zero-point terms was off by 0.18 eV on average (8%), and missed our mark on the changes between like reactions (0.28 eV off, or about 100% of their mean size). On those molecules ωB97M-V (7%) and CCSD(T) (5%) met our marks. The highest step of one atom's removal didn't predict the measured activation energies of eight whole etches of Si and SiO₂, and missed our mark. Three of those, all by halogens or their atoms, had a stage for which no path to a stable product was found, and the other five were off by 0.8 eV on average (about 80%). These checks, and any counts of repeated searches, are from calculations in our DFT code, another code. The quickest 26 of 28 steps that were searched afresh in both codes had the same sort of outcome, though in one a search found only a part of the path. Their r²SCAN+rVV10 barriers and other energies differed by a mean 0.018 eV (under 2%), and by at most 0.05 eV but for two reaction energies (0.13 and 0.28 eV), whose searches probably found different products. The other 2 weren't compared. RPBE has no dispersion term, so can put a state that dispersion binds, as it does a large adsorbed molecule, far too high. The methods' agreement is therefore also counted without it."}], "members": [{"member": "MeOH", "note": "Its own record lists a doubt. It includes the relay's own desorption.", "r²SCAN+rVV10": 1.32, "CCSD(T) on a cluster": 1.11, "HSE06-D3(BJ)": 1.17, "rev-vdW-DF2": 1.14, "RPBE": 1.11, "ωB97M-V on a cluster": 1.18}, {"member": "iPrOH", "note": "Its own record lists a doubt. It includes the relay's own desorption.", "r²SCAN+rVV10": 1.62, "HSE06-D3(BJ)": 1.57, "rev-vdW-DF2": 1.51, "RPBE": 1.56}], "agreement": {"margin": 0.03, "all methods but CCSD(T) on a cluster and RPBE and ωB97M-V on a cluster": {"on_each_member's_sign": {"agree": 2, "disagree": 0}, "on_each_pair's_order": {"agree": 1, "disagree": 0}}, "all methods": {"on_each_member's_sign": {"agree": 2, "disagree": 0}, "on_each_pair's_order": {"agree": 1, "disagree": 0}}, "HSE06-D3(BJ) against r²SCAN+rVV10": {"on_each_member's_sign": {"agree": 2, "disagree": 0}, "on_each_pair's_order": {"agree": 1, "disagree": 0}, "mean_difference": -0.1, "mean_absolute_difference_as_percent_of_the_mean_size": 6.8, "mean_absolute_difference_in_changes_between_members_as_percent_of_their_mean_size": 33.3}, "rev-vdW-DF2 against r²SCAN+rVV10": {"on_each_member's_sign": {"agree": 2, "disagree": 0}, "on_each_pair's_order": {"agree": 1, "disagree": 0}, "mean_difference": -0.145, "mean_absolute_difference_as_percent_of_the_mean_size": 9.9, "mean_absolute_difference_in_changes_between_members_as_percent_of_their_mean_size": 23.3}, "RPBE against r²SCAN+rVV10": {"on_each_member's_sign": {"agree": 2, "disagree": 0}, "on_each_pair's_order": {"agree": 1, "disagree": 0}, "mean_difference": -0.135, "mean_absolute_difference_as_percent_of_the_mean_size": 9.2, "mean_absolute_difference_in_changes_between_members_as_percent_of_their_mean_size": 50.0}}}, {"quantity": "the saddle's energy from the gas, in eV", "methods_and_checks": [{"for": ["MeOH"], "about": "Plane-wave PAW DFT on slabs in VASP 6.6.1, with no zero-point terms. A learned potential proposed the structures, r²SCAN+rVV10 converged them, and any other method is a single point on those. Where 17 saddles from the same search were set against experiments, mostly for small molecules on silicon and metals, r²SCAN+rVV10's energy from the gas was off by 0.38 eV on average (70% of their mean size), and too low in 16. Against seven measured activation energies of eliminations from silanes, halodisilanes and germanes in the gas, r²SCAN+rVV10 with zero-point terms was off by 0.18 eV on average (8%), and missed our mark on the changes between like reactions (0.28 eV off, or about 100% of their mean size). On those molecules ωB97M-V (7%) and CCSD(T) (5%) met our marks. The highest step of one atom's removal didn't predict the measured activation energies of eight whole etches of Si and SiO₂, and missed our mark. Three of those, all by halogens or their atoms, had a stage for which no path to a stable product was found, and the other five were off by 0.8 eV on average (about 80%). These checks, and any counts of repeated searches, are from calculations in our DFT code, another code. The quickest 26 of 28 steps that were searched afresh in both codes had the same sort of outcome, though in one a search found only a part of the path. Their r²SCAN+rVV10 barriers and other energies differed by a mean 0.018 eV (under 2%), and by at most 0.05 eV but for two reaction energies (0.13 and 0.28 eV), whose searches probably found different products. The other 2 weren't compared. RPBE has no dispersion term, so can put a state that dispersion binds, as it does a large adsorbed molecule, far too high. The methods' agreement is therefore also counted without it. A value “on a cluster” is a hybrid's on the slab, corrected to the named method on a cluster that is cut from it, and so isn't independent of that hybrid's."}, {"for": ["iPrOH"], "about": "Plane-wave PAW DFT on slabs in VASP 6.6.1, with no zero-point terms. A learned potential proposed the structures, r²SCAN+rVV10 converged them, and any other method is a single point on those. Where 17 saddles from the same search were set against experiments, mostly for small molecules on silicon and metals, r²SCAN+rVV10's energy from the gas was off by 0.38 eV on average (70% of their mean size), and too low in 16. Against seven measured activation energies of eliminations from silanes, halodisilanes and germanes in the gas, r²SCAN+rVV10 with zero-point terms was off by 0.18 eV on average (8%), and missed our mark on the changes between like reactions (0.28 eV off, or about 100% of their mean size). On those molecules ωB97M-V (7%) and CCSD(T) (5%) met our marks. The highest step of one atom's removal didn't predict the measured activation energies of eight whole etches of Si and SiO₂, and missed our mark. Three of those, all by halogens or their atoms, had a stage for which no path to a stable product was found, and the other five were off by 0.8 eV on average (about 80%). These checks, and any counts of repeated searches, are from calculations in our DFT code, another code. The quickest 26 of 28 steps that were searched afresh in both codes had the same sort of outcome, though in one a search found only a part of the path. Their r²SCAN+rVV10 barriers and other energies differed by a mean 0.018 eV (under 2%), and by at most 0.05 eV but for two reaction energies (0.13 and 0.28 eV), whose searches probably found different products. The other 2 weren't compared. RPBE has no dispersion term, so can put a state that dispersion binds, as it does a large adsorbed molecule, far too high. The methods' agreement is therefore also counted without it."}], "members": [{"member": "MeOH", "note": "Its own record lists a doubt. Its saddle is very loose, or another motion's.", "r²SCAN+rVV10": -0.85, "CCSD(T) on a cluster": -0.45, "HSE06-D3(BJ)": -0.55, "rev-vdW-DF2": -0.63, "RPBE": 0.79, "ωB97M-V on a cluster": -0.64}, {"member": "iPrOH", "note": "Its own record lists a doubt. Its saddle is very loose, or another motion's.", "r²SCAN+rVV10": -0.95, "HSE06-D3(BJ)": -0.67, "rev-vdW-DF2": -0.72, "RPBE": 0.93}], "agreement": {"margin": 0.03, "all methods but CCSD(T) on a cluster and RPBE and ωB97M-V on a cluster": {"on_each_member's_sign": {"agree": 2, "disagree": 0}, "on_each_pair's_order": {"agree": 1, "disagree": 0}}, "all methods": {"on_each_member's_sign": {"agree": 0, "disagree": 2}, "on_each_pair's_order": {"agree": 0, "disagree": 1}}, "HSE06-D3(BJ) against r²SCAN+rVV10": {"on_each_member's_sign": {"agree": 2, "disagree": 0}, "on_each_pair's_order": {"agree": 1, "disagree": 0}, "mean_difference": 0.29, "mean_absolute_difference_as_percent_of_the_mean_size": 32.2, "mean_absolute_difference_in_changes_between_members_as_percent_of_their_mean_size": 20.0}, "rev-vdW-DF2 against r²SCAN+rVV10": {"on_each_member's_sign": {"agree": 2, "disagree": 0}, "on_each_pair's_order": {"agree": 1, "disagree": 0}, "mean_difference": 0.225, "mean_absolute_difference_as_percent_of_the_mean_size": 25.0, "mean_absolute_difference_in_changes_between_members_as_percent_of_their_mean_size": 10.0}, "RPBE against r²SCAN+rVV10": {"on_each_member's_sign": {"agree": 0, "disagree": 2}, "on_each_pair's_order": {"agree": 0, "disagree": 1}, "mean_difference": 1.76, "mean_absolute_difference_as_percent_of_the_mean_size": 195.6, "mean_absolute_difference_in_changes_between_members_as_percent_of_their_mean_size": 240.0}}}, {"quantity": "the adsorption energy, in eV", "methods_and_checks": [{"for": ["MeOH"], "about": "Plane-wave PAW DFT on slabs in VASP 6.6.1, with no zero-point terms. A learned potential proposed the structures, r²SCAN+rVV10 converged them, and any other method is a single point on those. Where 17 saddles from the same search were set against experiments, mostly for small molecules on silicon and metals, r²SCAN+rVV10's energy from the gas was off by 0.38 eV on average (70% of their mean size), and too low in 16. Against seven measured activation energies of eliminations from silanes, halodisilanes and germanes in the gas, r²SCAN+rVV10 with zero-point terms was off by 0.18 eV on average (8%), and missed our mark on the changes between like reactions (0.28 eV off, or about 100% of their mean size). On those molecules ωB97M-V (7%) and CCSD(T) (5%) met our marks. The highest step of one atom's removal didn't predict the measured activation energies of eight whole etches of Si and SiO₂, and missed our mark. Three of those, all by halogens or their atoms, had a stage for which no path to a stable product was found, and the other five were off by 0.8 eV on average (about 80%). These checks, and any counts of repeated searches, are from calculations in our DFT code, another code. The quickest 26 of 28 steps that were searched afresh in both codes had the same sort of outcome, though in one a search found only a part of the path. Their r²SCAN+rVV10 barriers and other energies differed by a mean 0.018 eV (under 2%), and by at most 0.05 eV but for two reaction energies (0.13 and 0.28 eV), whose searches probably found different products. The other 2 weren't compared. RPBE has no dispersion term, so can put a state that dispersion binds, as it does a large adsorbed molecule, far too high. The methods' agreement is therefore also counted without it. A value “on a cluster” is a hybrid's on the slab, corrected to the named method on a cluster that is cut from it, and so isn't independent of that hybrid's."}, {"for": ["iPrOH"], "about": "Plane-wave PAW DFT on slabs in VASP 6.6.1, with no zero-point terms. A learned potential proposed the structures, r²SCAN+rVV10 converged them, and any other method is a single point on those. Where 17 saddles from the same search were set against experiments, mostly for small molecules on silicon and metals, r²SCAN+rVV10's energy from the gas was off by 0.38 eV on average (70% of their mean size), and too low in 16. Against seven measured activation energies of eliminations from silanes, halodisilanes and germanes in the gas, r²SCAN+rVV10 with zero-point terms was off by 0.18 eV on average (8%), and missed our mark on the changes between like reactions (0.28 eV off, or about 100% of their mean size). On those molecules ωB97M-V (7%) and CCSD(T) (5%) met our marks. The highest step of one atom's removal didn't predict the measured activation energies of eight whole etches of Si and SiO₂, and missed our mark. Three of those, all by halogens or their atoms, had a stage for which no path to a stable product was found, and the other five were off by 0.8 eV on average (about 80%). These checks, and any counts of repeated searches, are from calculations in our DFT code, another code. The quickest 26 of 28 steps that were searched afresh in both codes had the same sort of outcome, though in one a search found only a part of the path. Their r²SCAN+rVV10 barriers and other energies differed by a mean 0.018 eV (under 2%), and by at most 0.05 eV but for two reaction energies (0.13 and 0.28 eV), whose searches probably found different products. The other 2 weren't compared. RPBE has no dispersion term, so can put a state that dispersion binds, as it does a large adsorbed molecule, far too high. The methods' agreement is therefore also counted without it."}], "members": [{"member": "MeOH", "note": "Its own record lists a doubt.", "r²SCAN+rVV10": -1.42, "CCSD(T) on a cluster": -1.12, "HSE06-D3(BJ)": -1.19, "rev-vdW-DF2": -1.26, "RPBE": -0.32, "ωB97M-V on a cluster": -1.19}, {"member": "iPrOH", "note": "Its own record lists a doubt.", "r²SCAN+rVV10": -1.71, "HSE06-D3(BJ)": -1.59, "rev-vdW-DF2": -1.63, "RPBE": -0.63}], "agreement": {"margin": 0.03, "all methods but CCSD(T) on a cluster and RPBE and ωB97M-V on a cluster": {"on_each_member's_sign": {"agree": 2, "disagree": 0}, "on_each_pair's_order": {"agree": 1, "disagree": 0}}, "all methods": {"on_each_member's_sign": {"agree": 2, "disagree": 0}, "on_each_pair's_order": {"agree": 1, "disagree": 0}}, "HSE06-D3(BJ) against r²SCAN+rVV10": {"on_each_member's_sign": {"agree": 2, "disagree": 0}, "on_each_pair's_order": {"agree": 1, "disagree": 0}, "mean_difference": 0.175, "mean_absolute_difference_as_percent_of_the_mean_size": 11.2, "mean_absolute_difference_in_changes_between_members_as_percent_of_their_mean_size": 37.9}, "rev-vdW-DF2 against r²SCAN+rVV10": {"on_each_member's_sign": {"agree": 2, "disagree": 0}, "on_each_pair's_order": {"agree": 1, "disagree": 0}, "mean_difference": 0.12, "mean_absolute_difference_as_percent_of_the_mean_size": 7.7, "mean_absolute_difference_in_changes_between_members_as_percent_of_their_mean_size": 27.6}, "RPBE against r²SCAN+rVV10": {"on_each_member's_sign": {"agree": 2, "disagree": 0}, "on_each_pair's_order": {"agree": 1, "disagree": 0}, "mean_difference": 1.09, "mean_absolute_difference_as_percent_of_the_mean_size": 69.6, "mean_absolute_difference_in_changes_between_members_as_percent_of_their_mean_size": 6.9}}}, {"quantity": "the reaction energy, in eV", "methods_and_checks": [{"for": ["MeOH"], "about": "Plane-wave PAW DFT on slabs in VASP 6.6.1, with no zero-point terms. A learned potential proposed the structures, r²SCAN+rVV10 converged them, and any other method is a single point on those. Where 17 saddles from the same search were set against experiments, mostly for small molecules on silicon and metals, r²SCAN+rVV10's energy from the gas was off by 0.38 eV on average (70% of their mean size), and too low in 16. Against seven measured activation energies of eliminations from silanes, halodisilanes and germanes in the gas, r²SCAN+rVV10 with zero-point terms was off by 0.18 eV on average (8%), and missed our mark on the changes between like reactions (0.28 eV off, or about 100% of their mean size). On those molecules ωB97M-V (7%) and CCSD(T) (5%) met our marks. The highest step of one atom's removal didn't predict the measured activation energies of eight whole etches of Si and SiO₂, and missed our mark. Three of those, all by halogens or their atoms, had a stage for which no path to a stable product was found, and the other five were off by 0.8 eV on average (about 80%). These checks, and any counts of repeated searches, are from calculations in our DFT code, another code. The quickest 26 of 28 steps that were searched afresh in both codes had the same sort of outcome, though in one a search found only a part of the path. Their r²SCAN+rVV10 barriers and other energies differed by a mean 0.018 eV (under 2%), and by at most 0.05 eV but for two reaction energies (0.13 and 0.28 eV), whose searches probably found different products. The other 2 weren't compared. RPBE has no dispersion term, so can put a state that dispersion binds, as it does a large adsorbed molecule, far too high. The methods' agreement is therefore also counted without it. A value “on a cluster” is a hybrid's on the slab, corrected to the named method on a cluster that is cut from it, and so isn't independent of that hybrid's. A relay comes back unchanged, so it can't change this energy. Any differences here only show which forms of the surface and the product each case's search found."}, {"for": ["iPrOH"], "about": "Plane-wave PAW DFT on slabs in VASP 6.6.1, with no zero-point terms. A learned potential proposed the structures, r²SCAN+rVV10 converged them, and any other method is a single point on those. Where 17 saddles from the same search were set against experiments, mostly for small molecules on silicon and metals, r²SCAN+rVV10's energy from the gas was off by 0.38 eV on average (70% of their mean size), and too low in 16. Against seven measured activation energies of eliminations from silanes, halodisilanes and germanes in the gas, r²SCAN+rVV10 with zero-point terms was off by 0.18 eV on average (8%), and missed our mark on the changes between like reactions (0.28 eV off, or about 100% of their mean size). On those molecules ωB97M-V (7%) and CCSD(T) (5%) met our marks. The highest step of one atom's removal didn't predict the measured activation energies of eight whole etches of Si and SiO₂, and missed our mark. Three of those, all by halogens or their atoms, had a stage for which no path to a stable product was found, and the other five were off by 0.8 eV on average (about 80%). These checks, and any counts of repeated searches, are from calculations in our DFT code, another code. The quickest 26 of 28 steps that were searched afresh in both codes had the same sort of outcome, though in one a search found only a part of the path. Their r²SCAN+rVV10 barriers and other energies differed by a mean 0.018 eV (under 2%), and by at most 0.05 eV but for two reaction energies (0.13 and 0.28 eV), whose searches probably found different products. The other 2 weren't compared. RPBE has no dispersion term, so can put a state that dispersion binds, as it does a large adsorbed molecule, far too high. The methods' agreement is therefore also counted without it. A relay comes back unchanged, so it can't change this energy. Any differences here only show which forms of the surface and the product each case's search found."}], "members": [{"member": "MeOH", "note": "Its own record lists a doubt. It's to the lowest product found. The path's own is -0.10 eV in r²SCAN+rVV10.", "r²SCAN+rVV10": -0.19, "HSE06-D3(BJ)": -0.1, "rev-vdW-DF2": -0.2, "RPBE": -0.53}, {"member": "iPrOH", "note": "Its own record lists a doubt. It's to the lowest product found. The path's own is -0.10 eV in r²SCAN+rVV10.", "r²SCAN+rVV10": -0.18, "HSE06-D3(BJ)": -0.1, "rev-vdW-DF2": -0.2, "RPBE": -0.53}], "agreement": {"margin": 0.03, "all methods but RPBE": {"on_each_member's_sign": {"agree": 2, "disagree": 0}, "on_each_pair's_order": {"agree": 0, "disagree": 0, "too_close_to_tell": 1}}, "all methods": {"on_each_member's_sign": {"agree": 2, "disagree": 0}, "on_each_pair's_order": {"agree": 0, "disagree": 0, "too_close_to_tell": 1}}, "HSE06-D3(BJ) against r²SCAN+rVV10": {"on_each_member's_sign": {"agree": 2, "disagree": 0}, "on_each_pair's_order": {"agree": 0, "disagree": 0, "too_close_to_tell": 1}, "mean_difference": 0.085, "mean_absolute_difference_as_percent_of_the_mean_size": 45.9, "mean_absolute_difference_in_changes_between_members_as_percent_of_their_mean_size": null}, "rev-vdW-DF2 against r²SCAN+rVV10": {"on_each_member's_sign": {"agree": 2, "disagree": 0}, "on_each_pair's_order": {"agree": 0, "disagree": 0, "too_close_to_tell": 1}, "mean_difference": -0.015, "mean_absolute_difference_as_percent_of_the_mean_size": 8.1, "mean_absolute_difference_in_changes_between_members_as_percent_of_their_mean_size": null}, "RPBE against r²SCAN+rVV10": {"on_each_member's_sign": {"agree": 2, "disagree": 0}, "on_each_pair's_order": {"agree": 0, "disagree": 0, "too_close_to_tell": 1}, "mean_difference": -0.345, "mean_absolute_difference_as_percent_of_the_mean_size": 186.5, "mean_absolute_difference_in_changes_between_members_as_percent_of_their_mean_size": null}}}]}